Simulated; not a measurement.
{"series": "Responses to fields and strains: Hf0.25Zr0.75O2 with n Ca on cation sites and n anion vacancies, in a cell of 32 formula units, stress-free", "what_changes": "the number n", "about": "These values are gathered from the members' own records, and the series may have further members that aren't given here. A pair of members is compared in the methods that have both. The methods disagree on it if two put it in opposite orders, each by more than any stated margin, and it's otherwise too close to tell if one is within that margin. Signs are counted likewise. A percentage is null where the mean size is within the margin. Agreement between methods doesn't show that they're right.", "quantities": [{"quantity": "the polar phase's mean static permittivity", "methods_and_checks": ["DFT, for one domain at 0 K, from structures that the learned potential PET-MAD proposed. Each functional has its own relaxations. Against measurements, the static permittivity of stress-free cells in r²SCAN+rVV10 had errors of −31 to +145% (8 values) in HfO2 and its alloys and −11 to +27% (6 values) in ZrO2 and its alloys."], "members": [{"member": "n = 0 (Zr24Hf8O64)", "r²SCAN+rVV10": 23.9, "r²SCAN": 24.7, "PBEsol": 25.3, "LDA": 23.6, "HSE06": 23.7}, {"member": "n = 1 (Zr24Hf7CaO63)", "r²SCAN+rVV10": 24.1, "r²SCAN": 24.9, "PBEsol": 25.4, "LDA": 23.9, "HSE06": 23.9}, {"member": "n = 2 (Zr23Hf7Ca2O62)", "r²SCAN+rVV10": 24.0, "r²SCAN": 24.7, "PBEsol": 25.3, "LDA": 24.0, "HSE06": 23.8}], "agreement": {"margin": 0.2, "all methods": {"on_each_member's_sign": {"agree": 3, "disagree": 0}, "on_each_pair's_order": {"agree": 0, "disagree": 0, "too_close_to_tell": 3}}, "r²SCAN against r²SCAN+rVV10": {"on_each_member's_sign": {"agree": 3, "disagree": 0}, "on_each_pair's_order": {"agree": 0, "disagree": 0, "too_close_to_tell": 3}, "mean_difference": 0.767, "mean_absolute_difference_as_percent_of_the_mean_size": 3.2, "mean_absolute_difference_in_changes_between_members_as_percent_of_their_mean_size": null}, "PBEsol against r²SCAN+rVV10": {"on_each_member's_sign": {"agree": 3, "disagree": 0}, "on_each_pair's_order": {"agree": 0, "disagree": 0, "too_close_to_tell": 3}, "mean_difference": 1.33, "mean_absolute_difference_as_percent_of_the_mean_size": 5.6, "mean_absolute_difference_in_changes_between_members_as_percent_of_their_mean_size": null}, "LDA against r²SCAN+rVV10": {"on_each_member's_sign": {"agree": 3, "disagree": 0}, "on_each_pair's_order": {"agree": 0, "disagree": 0, "too_close_to_tell": 3}, "mean_difference": -0.167, "mean_absolute_difference_as_percent_of_the_mean_size": 0.7, "mean_absolute_difference_in_changes_between_members_as_percent_of_their_mean_size": null}, "HSE06 against r²SCAN+rVV10": {"on_each_member's_sign": {"agree": 3, "disagree": 0}, "on_each_pair's_order": {"agree": 0, "disagree": 0, "too_close_to_tell": 3}, "mean_difference": -0.2, "mean_absolute_difference_as_percent_of_the_mean_size": 0.8, "mean_absolute_difference_in_changes_between_members_as_percent_of_their_mean_size": null}}}, {"quantity": "the polar phase's e33, in C/m²", "methods_and_checks": ["DFT, for one domain at 0 K, from structures that the learned potential PET-MAD proposed. Each functional has its own relaxations. Signs are for an axis along the polarisation, as counted from the fluorite structure. This quantity wasn't checked against measurements in HfO2 or ZrO2."], "members": [{"member": "n = 0 (Zr24Hf8O64)", "r²SCAN+rVV10": -1.59, "r²SCAN": -1.43, "PBEsol": -1.5, "LDA": -1.69, "HSE06": -1.38}, {"member": "n = 1 (Zr24Hf7CaO63)", "r²SCAN+rVV10": -1.46, "r²SCAN": -1.27, "PBEsol": -1.34, "LDA": -1.57, "HSE06": -1.19}, {"member": "n = 2 (Zr23Hf7Ca2O62)", "r²SCAN": -1.06, "PBEsol": -1.15, "LDA": -1.37, "HSE06": -0.96}]}, {"quantity": "the polar phase's d33 with its plane clamped, in pm/V", "methods_and_checks": ["DFT, for one domain at 0 K, from structures that the learned potential PET-MAD proposed. Each functional has its own relaxations. Signs are for an axis along the polarisation, as counted from the fluorite structure. This quantity wasn't checked against measurements in HfO2 or ZrO2."], "members": [{"member": "n = 0 (Zr24Hf8O64)", "r²SCAN+rVV10": -4.15, "r²SCAN": -3.69, "PBEsol": -4.05, "LDA": -4.45, "HSE06": -3.43}, {"member": "n = 1 (Zr24Hf7CaO63)", "r²SCAN+rVV10": -3.88, "r²SCAN": -3.35, "PBEsol": -3.7, "LDA": -4.17, "HSE06": -3.03}, {"member": "n = 2 (Zr23Hf7Ca2O62)", "r²SCAN": -2.87, "PBEsol": -3.24, "LDA": -3.69, "HSE06": -2.53}]}, {"quantity": "the tetragonal phase's mean static permittivity", "methods_and_checks": ["DFT, for one domain at 0 K, from structures that the learned potential PET-MAD proposed. Each functional has its own relaxations. Against measurements, the static permittivity of stress-free cells in r²SCAN+rVV10 had errors of −31 to +145% (8 values) in HfO2 and its alloys and −11 to +27% (6 values) in ZrO2 and its alloys."], "members": [{"member": "n = 0 (Zr24Hf8O64)", "r²SCAN+rVV10": 53.5, "r²SCAN": 65.2, "PBEsol": 56.6, "LDA": 42.8, "HSE06": 56.9}, {"member": "n = 1 (Zr24Hf7CaO63)", "r²SCAN+rVV10": 49.6, "r²SCAN": 58.4, "PBEsol": 53.2, "LDA": 40.5, "HSE06": 55.4}, {"member": "n = 2 (Zr23Hf7Ca2O62)", "note": "In every method the tetragonal cell has distorted with the cell's own period, and only 44 to 53% of the Hf and Zr that could have eight bonds keep them. That can halve its permittivity.", "r²SCAN+rVV10": 34.0, "r²SCAN": 34.0, "PBEsol": 35.7, "LDA": 34.8, "HSE06": 35.3}], "agreement": {"margin": 0.4, "all methods": {"on_each_member's_sign": {"agree": 3, "disagree": 0}, "on_each_pair's_order": {"agree": 3, "disagree": 0}}, "r²SCAN against r²SCAN+rVV10": {"on_each_member's_sign": {"agree": 3, "disagree": 0}, "on_each_pair's_order": {"agree": 3, "disagree": 0}, "mean_difference": 6.83, "mean_absolute_difference_as_percent_of_the_mean_size": 15.0, "mean_absolute_difference_in_changes_between_members_as_percent_of_their_mean_size": 60.0}, "PBEsol against r²SCAN+rVV10": {"on_each_member's_sign": {"agree": 3, "disagree": 0}, "on_each_pair's_order": {"agree": 3, "disagree": 0}, "mean_difference": 2.8, "mean_absolute_difference_as_percent_of_the_mean_size": 6.1, "mean_absolute_difference_in_changes_between_members_as_percent_of_their_mean_size": 9.7}, "LDA against r²SCAN+rVV10": {"on_each_member's_sign": {"agree": 3, "disagree": 0}, "on_each_pair's_order": {"agree": 3, "disagree": 0}, "mean_difference": -6.33, "mean_absolute_difference_as_percent_of_the_mean_size": 15.0, "mean_absolute_difference_in_changes_between_members_as_percent_of_their_mean_size": 59.0}, "HSE06 against r²SCAN+rVV10": {"on_each_member's_sign": {"agree": 3, "disagree": 0}, "on_each_pair's_order": {"agree": 3, "disagree": 0}, "mean_difference": 3.5, "mean_absolute_difference_as_percent_of_the_mean_size": 7.7, "mean_absolute_difference_in_changes_between_members_as_percent_of_their_mean_size": 23.1}}}, {"quantity": "the monoclinic phase's mean static permittivity", "methods_and_checks": ["DFT, for one domain at 0 K, from structures that the learned potential PET-MAD proposed. Each functional has its own relaxations. Against measurements, the static permittivity of stress-free cells in r²SCAN+rVV10 had errors of −31 to +145% (8 values) in HfO2 and its alloys and −11 to +27% (6 values) in ZrO2 and its alloys."], "members": [{"member": "n = 0 (Zr24Hf8O64)", "r²SCAN+rVV10": 19.1, "r²SCAN": 19.5, "PBEsol": 20.0, "LDA": 19.0, "HSE06": 18.7}, {"member": "n = 1 (Zr24Hf7CaO63)", "r²SCAN+rVV10": 18.9, "r²SCAN": 19.3, "PBEsol": 19.9, "LDA": 18.7, "HSE06": 18.6}, {"member": "n = 2 (Zr23Hf7Ca2O62)", "r²SCAN+rVV10": 18.7, "r²SCAN": 19.1, "PBEsol": 19.6, "LDA": 18.4, "HSE06": 18.5}], "agreement": {"margin": 0.2, "all methods": {"on_each_member's_sign": {"agree": 3, "disagree": 0}, "on_each_pair's_order": {"agree": 0, "disagree": 0, "too_close_to_tell": 3}}, "r²SCAN against r²SCAN+rVV10": {"on_each_member's_sign": {"agree": 3, "disagree": 0}, "on_each_pair's_order": {"agree": 1, "disagree": 0, "too_close_to_tell": 2}, "mean_difference": 0.4, "mean_absolute_difference_as_percent_of_the_mean_size": 2.1, "mean_absolute_difference_in_changes_between_members_as_percent_of_their_mean_size": 0.0}, "PBEsol against r²SCAN+rVV10": {"on_each_member's_sign": {"agree": 3, "disagree": 0}, "on_each_pair's_order": {"agree": 1, "disagree": 0, "too_close_to_tell": 2}, "mean_difference": 0.933, "mean_absolute_difference_as_percent_of_the_mean_size": 4.9, "mean_absolute_difference_in_changes_between_members_as_percent_of_their_mean_size": 25.0}, "LDA against r²SCAN+rVV10": {"on_each_member's_sign": {"agree": 3, "disagree": 0}, "on_each_pair's_order": {"agree": 1, "disagree": 0, "too_close_to_tell": 2}, "mean_difference": -0.2, "mean_absolute_difference_as_percent_of_the_mean_size": 1.1, "mean_absolute_difference_in_changes_between_members_as_percent_of_their_mean_size": 50.0}, "HSE06 against r²SCAN+rVV10": {"on_each_member's_sign": {"agree": 3, "disagree": 0}, "on_each_pair's_order": {"agree": 0, "disagree": 0, "too_close_to_tell": 3}, "mean_difference": -0.3, "mean_absolute_difference_as_percent_of_the_mean_size": 1.6, "mean_absolute_difference_in_changes_between_members_as_percent_of_their_mean_size": 50.0}}}]}